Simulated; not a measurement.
{"formula": "K4Na2Si6O15", "space_group": "C2/c", "property": "point defect", "of": {"defect": "P on Si's site", "site": ["Si", "8f", 0.0665, 0.2463, 0.887]}, "method": {"name": "HSE06 supercell at one k-point, with the atoms held where r²SCAN left them after a search in PBEsol, and corrected for its size", "program": "VASP 6.6.1, with our DFT code for the band gap and the permittivities, and pydefect 0.10.1 for the correction"}, "notes": ["Only the nearest neighbours are listed, so longer bonds may be left out.", "The remaining notes are on the crystal's structure and ground state.", "The gap in r²SCAN is typically 20 to 30% too narrow, by our tests."], "caution": "Some of these results are doubtful; see the notes after them.", "structure": {"cell": {"a": 19.759, "b": 7.329, "c": 12.685, "beta": 117.91}, "sites": [["K", "8f", 0.0634, 0.1257, 0.1686], ["K", "8f", 0.2479, 0.3167, 0.1634], ["Na", "8f", 0.0813, 0.4121, 0.5904], ["Si", "8f", 0.0665, 0.2463, 0.887], ["Si", "8f", 0.1507, 0.1076, 0.5007], ["Si", "8f", 0.1746, 0.4531, 0.3856], ["O", "4e", 0, 0.7249, 0.25], ["O", "8f", 0.0422, 0.3157, 0.9815], ["O", "8f", 0.0867, 0.0254, 0.8961], ["O", "8f", 0.1321, 0.3089, 0.435], ["O", "8f", 0.1441, 0.1144, 0.6194], ["O", "8f", 0.1457, 0.3434, 0.9021], ["O", "8f", 0.1596, 0.4164, 0.2545], ["O", "8f", 0.234, 0.04, 0.5144]], "relaxed_in": "r²SCAN", "starting_structure": "a measured one from the Crystallography Open Database"}, "values": {"host_band_gap_eV": 5.99, "stable_charges": null, "transition_levels": [{"charges": "+1/-1", "above_valence_band_eV": null, "below_conduction_band_eV": null}]}, "ground_state": {"method": "r²SCAN", "program": "our DFT code", "energy_above_hull_meV_per_atom": 4, "magnetic_order": "none"}, "notes_on_the_results": {"notes": ["Charges from +1 to −1 were calculated, in a supercell of 108 atoms whose images lie 10.5 Å apart. There, at one mean-value k-point, away from Γ, VASP relaxed 14 defect structures with PBEsol, and then, with r²SCAN, the best at each charge that the defect held. A relaxation stops, often at its first step in the second functional, once it is predicted to gain under 4 meV more in the first or 8 meV in the second, and that gain is counted. One that runs out of steps may have up to 50 meV left. The size correction (after Kumagai and Oba) uses a static permittivity of 5.1 to 6.9 by axis. Of three sites it is on the one that is lowest at a charge of +1, by 0.01 and 0.05 eV in PBEsol. Its other charges were started only there, and on another site its levels may differ.", "VASP then ran HSE06 on three of the defect's structures and on the perfect cell, with the atoms held. Those are the states that were stable in r²SCAN or might become so, and the hybrid hasn't tested any other charge. The valence-band top is the perfect cell's highest level, moved by r²SCAN's step from its k-point to the true top, and the gap of 6.0 eV is HSE06's by our DFT code.", "As the Fermi level rises through the gap, the defect's charge seems to go from +1 to −1. (+1/−1) isn't settled: at a charge of 0, the study in r²SCAN, with self-interaction taken out, traps its electron, and the hybrid binds it less than that study does, and by under 0.6 eV if at all, on a structure from that study. Whatever that state's energy, the charges +1 and −1 cross 4.66 eV above the valence-band top and 1.32 eV below the conduction-band bottom, so the donor level is at least that deep. The charge of −1 may not be stable at all, since the state at a charge of 0 may lie lower.", "Counting from the valence-band top, the study from r²SCAN's energies, in the same gap, has (+1/0) at 4.50 eV; (0/−1) at 4.63 eV. That study's energy at a charge of 0 isn't plain r²SCAN's, whose self-interaction tends to spread a carrier. The trapped electron's energy is taken from its orbital, as calculated in the same structure without that carrier. Not all of that study's levels are settled.", "At a charge of +1, it has 4 O at 1.49 to 1.57 Å, where Si had 4 O at 1.57 to 1.66 Å. At a charge of −1, it has 3 O at 1.54 to 1.71 Å, where Si had 4 O at 1.57 to 1.66 Å (of which 1 O is now 3.20 Å away), and 2 O atoms have moved 2.0 to 2.1 Å away from the defect's site.", "With self-interaction taken out, the study in r²SCAN traps an electron 1.49 eV from the conduction-band bottom, at a charge of 0. Methods can differ by half an eV or more on such a carrier, even on one structure.", "At a charge of −1 at least one starting structure didn't settle, or rearranged the whole cell, and is left out.", "These further numbers aren't settled. A state at a charge of 0 isn't counted, since a carrier is bound less than in r²SCAN with its self-interaction taken out. If it is counted, then by HSE06's own states, at +1, 0 and −1, the metastable (+1/0) lies 0.11 eV below the conduction-band bottom.", "HSE06 often makes so wide a gap too narrow, by a few tenths of an eV or, in the widest, by over 2 eV, so levels may lie further from one edge or both than is given, and one just inside the true gap may be missed."], "on_the_method": {"known_error": "Twenty donors' levels were 0.13 eV from measured ones on average, but the eight deeper than 0.1 eV were 0.3 off and the worst 1.2."}}, "run_times": {"this_property": ["Our DFT code, r²SCAN single point (54 atoms, 16 k-points): 23 s on 4 vCPUs (AMD EPYC).", "Our DFT code, HSE06 single point with band energies (54 atoms, 12 k-points, bands at 2 k-points): 6.3 min on 32 vCPUs (Intel Xeon).", "Our DFT code, r²SCAN single point with band energies (54 atoms, 30 k-points, bands at 4 k-points): 27 s on 4 vCPUs (Intel Xeon 6975P-C).", "Our DFT code, r²SCAN DFPT Γ-point phonons, permittivity and Born charges with their ground state (54 atoms, 16 k-points, further k-points of its own for the field's response): 2.1 min on 16 vCPUs (AMD EPYC).", "pydefect, finite-size charge corrections, 19 runs: 2 to 4 s each on 4 vCPUs (AMD EPYC), summing to 50 s.", "Its runs, timed or not, include those on the perfect crystal, and the semilocal search for the defect's structures."]}}